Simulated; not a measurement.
{"material": "amorphous Zr₀.₇Y₀.₃O₁.₈₅ on 4H-SiC", "family": "amorphous insulators on GaN and silicon carbide", "design": {"channel": "4H-SiC", "host": "Zr", "guest": "Y", "share": 0.3, "nitrogen": 0}, "what": "one periodic stack of amorphous Zr₀.₇Y₀.₃O₁.₈₅ and 4H-SiC(0001), with two interfaces", "formula": "Y10Zr23C120H24O73Si120", "method": "Quenched from the melt with the learned potential PET-MAD, and partly relaxed in r²SCAN with the channel's inner planes held. The barriers use this stack's line-up, HSE06 edges for the channel, and dielectric-dependent PBE0 edges for the vibrating glass. The channel is two mirrored halves, whose backs are capped with hydrogen and face each other across a gap.", "check_against_measurements": {"summary": "Barriers for holes were compared with 18 photoemission values from three groups, mostly of simple oxides on GaN. A change of insulator within one group's values was 0.63 eV off, against 1.03 eV for predicting no change, but among the metal oxides alone it was hardly better than predicting no change. Barriers for electrons failed the same check (1.6 eV off, no better than no change), and oxynitrides, the interface's own dipole and the other properties are unchecked.", "properties": {"barrier for holes": {"bar": "missed, with an error in a change of 0.63 eV, where 0.5 was allowed and predicting no change gives 1.03", "least_change_taken_as_resolved": "0.65 eV"}}, "failed": {"barrier for electrons": "an error in a change of 1.63 eV, against a bar of 0.50 and 1.60 for predicting no change"}}, "caveats": ["The hybrid's gaps of these glasses can miss those of real films by about 2 eV either way. Silica's is 9.9 eV against a measured 8.9 (Afanas'ev and Stesmans, 2000), and MgO's barriers on GaN are 2.3 eV for holes and 0.1 for electrons, against a measured 1.2 and 2.8 (Supardan and colleagues, 2019)."], "caution": "Some of these results are doubtful; see the notes after them.", "quench_ps": 14.1, "barriers_ev": {"electrons": 0.626, "holes": 2.014}, "r2scan_gap_at_one_k_point_ev": 3.019, "largest_force_left_ev_angstrom": 0.196, "structure_from_learned_potential": {"lattice_angstrom": [[9.228, 5.328, 0.0], [-9.228, 5.328, 0.0], [0.0, 0.0, 44.036]], "sites_fractional": [["Si", 0.9991, 0.5053, 0.6221], ["Si", 0.1656, 0.8376, 0.623], ["Si", 0.0007, 0.0045, 0.6223], ["Si", 0.1658, 0.3373, 0.6223], ["Si", 0.335, 0.6713, 0.6243], ["Si", 0.3378, 0.1737, 0.6208], ["Si", 0.4984, 0.5035, 0.6207], ["Si", 0.6676, 0.8371, 0.6226], ["Si", 0.503, 0.0028, 0.6251], ["Si", 0.6664, 0.3355, 0.6239], ["Si", 0.8289, 0.6682, 0.6221], ["Si", 0.833, 0.1683, 0.6224], ["C", 0.1681, 0.6713, 0.6091], ["C", 0.3353, 0.0021, 0.6092], ["C", 0.1676, 0.1707, 0.608], ["C", 0.3315, 0.504, 0.6082], ["C", 0.5001, 0.8366, 0.609], ["C", 0.5037, 0.3383, 0.6076], ["C", 0.6662, 0.6706, 0.6075], ["C", 0.8344, 0.0027, 0.6081], ["C", 0.6657, 0.1688, 0.609], ["C", 0.8315, 0.5021, 0.6086], ["C", 0.9985, 0.8354, 0.6085], ["C", 0.9988, 0.3371, 0.6082], ["Si", 0.1673, 0.6677, 0.5656], ["Si", 0.334, 0.9998, 0.5657], ["Si", 0.1666, 0.1674, 0.5651], ["Si", 0.3327, 0.501, 0.5653], ["Si", 0.4997, 0.834, 0.5658], ["Si", 0.5011, 0.3341, 0.565], ["Si", 0.6668, 0.6676, 0.565], ["Si", 0.8334, 0.0003, 0.5652], ["Si", 0.666, 0.1667, 0.5658], ["Si", 0.8326, 0.4999, 0.5654], ["Si", 0.9996, 0.8336, 0.5653], ["Si", 0.9996, 0.334, 0.5653], ["C", 0.1667, 0.5, 0.551], ["C", 0.3333, 0.8333, 0.551], ["C", 0.1667, 1.0, 0.551], ["C", 0.3333, 0.3333, 0.551], ["C", 0.5, 0.6667, 0.551], ["C", 0.5, 0.1667, 0.551], ["C", 0.6667, 0.5, 0.551], ["C", 0.8333, 0.8333, 0.551], ["C", 0.6667, 1.0, 0.551], ["C", 0.8333, 0.3333, 0.551], ["C", 0.0, 0.6667, 0.551], ["C", 0.0, 0.1667, 0.551], ["Si", 0.1667, 0.5, 0.508], ["Si", 0.3333, 0.8333, 0.508], ["Si", 0.1667, 1.0, 0.508], ["Si", 0.3333, 0.3333, 0.508], ["Si", 0.5, 0.6667, 0.508], ["Si", 0.5, 0.1667, 0.508], ["Si", 0.6667, 0.5, 0.508], ["Si", 0.8333, 0.8333, 0.508], ["Si", 0.6667, 1.0, 0.508], ["Si", 0.8333, 0.3333, 0.508], ["Si", 0.0, 0.6667, 0.508], ["Si", 0.0, 0.1667, 0.508], ["C", 0.1667, 0.6667, 0.4936], ["C", 0.3333, 0.0, 0.4936], ["C", 0.1667, 0.1667, 0.4936], ["C", 0.3333, 0.5, 0.4936], ["C", 0.5, 0.8333, 0.4936], ["C", 0.5, 0.3333, 0.4936], ["C", 0.6667, 0.6667, 0.4936], ["C", 0.8333, 0.0, 0.4936], ["C", 0.6667, 0.1667, 0.4936], ["C", 0.8333, 0.5, 0.4936], ["C", 0.0, 0.8333, 0.4936], ["C", 0.0, 0.3333, 0.4936], ["Si", 0.1667, 0.6667, 0.4508], ["Si", 0.3333, 0.0, 0.4508], ["Si", 0.1667, 0.1667, 0.4508], ["Si", 0.3333, 0.5, 0.4508], ["Si", 0.5, 0.8333, 0.4508], ["Si", 0.5, 0.3333, 0.4508], ["Si", 0.6667, 0.6667, 0.4508], ["Si", 0.8333, 0.0, 0.4508], ["Si", 0.6667, 0.1667, 0.4508], ["Si", 0.8333, 0.5, 0.4508], ["Si", 0.0, 0.8333, 0.4508], ["Si", 0.0, 0.3333, 0.4508], ["C", 1.0, 0.5, 0.4366], ["C", 0.1667, 0.8333, 0.4366], ["C", 0.0, 0.0, 0.4366], ["C", 0.1667, 0.3333, 0.4366], ["C", 0.3333, 0.6667, 0.4366], ["C", 0.3333, 0.1667, 0.4366], ["C", 0.5, 0.5, 0.4366], ["C", 0.6667, 0.8333, 0.4366], ["C", 0.5, 1.0, 0.4366], ["C", 0.6667, 0.3333, 0.4366], ["C", 0.8333, 0.6667, 0.4366], ["C", 0.8333, 0.1667, 0.4366], ["Si", 1.0, 0.5, 0.3936], ["Si", 0.1667, 0.8333, 0.3936], ["Si", 0.0, 0.0, 0.3936], ["Si", 0.1667, 0.3333, 0.3936], ["Si", 0.3333, 0.6667, 0.3936], ["Si", 0.3333, 0.1667, 0.3936], ["Si", 0.5, 0.5, 0.3936], ["Si", 0.6667, 0.8333, 0.3936], ["Si", 0.5, 1.0, 0.3936], ["Si", 0.6667, 0.3333, 0.3936], ["Si", 0.8333, 0.6667, 0.3936], ["Si", 0.8333, 0.1667, 0.3936], ["C", 0.1667, 0.6667, 0.3793], ["C", 0.3333, 0.0, 0.3793], ["C", 0.1667, 0.1667, 0.3793], ["C", 0.3333, 0.5, 0.3793], ["C", 0.5, 0.8333, 0.3793], ["C", 0.5, 0.3333, 0.3793], ["C", 0.6667, 0.6667, 0.3793], ["C", 0.8333, 0.0, 0.3793], ["C", 0.6667, 0.1667, 0.3793], ["C", 0.8333, 0.5, 0.3793], ["C", 0.0, 0.8333, 0.3793], ["C", 0.0, 0.3333, 0.3793], ["H", 0.1667, 0.6667, 0.355], ["H", 0.3333, 0.0, 0.355], ["H", 0.1667, 0.1667, 0.355], ["H", 0.3333, 0.5, 0.355], ["H", 0.5, 0.8333, 0.355], ["H", 0.5, 0.3333, 0.355], ["H", 0.6667, 0.6667, 0.355], ["H", 0.8333, 0.0, 0.355], ["H", 0.6667, 0.1667, 0.355], ["H", 0.8333, 0.5, 0.355], ["H", 0.0, 0.8333, 0.355], ["H", 0.0, 0.3333, 0.355], ["Si", 0.002, 0.5043, 0.0002], ["Si", 0.1739, 0.8374, 0.0016], ["Si", 0.0005, 0.9989, 0.9995], ["Si", 0.1657, 0.3338, 0.9991], ["Si", 0.3285, 0.6626, 0.9998], ["Si", 0.3354, 0.1714, 0.9987], ["Si", 0.5029, 0.5013, 0.9987], ["Si", 0.6653, 0.8334, 0.0008], ["Si", 0.5059, 0.0053, 0.9992], ["Si", 0.6708, 0.3349, 0.0011], ["Si", 0.8382, 0.6709, 0.9991], ["Si", 0.8366, 0.1662, 0.0017], ["C", 0.1679, 0.6679, 0.0152], ["C", 0.3394, 0.0066, 0.0137], ["C", 0.1664, 0.1673, 0.0132], ["C", 0.3343, 0.4989, 0.0133], ["C", 0.4975, 0.8329, 0.0135], ["C", 0.5025, 0.3351, 0.0138], ["C", 0.6689, 0.6678, 0.0135], ["C", 0.8344, 0.998, 0.0146], ["C", 0.6701, 0.1685, 0.0149], ["C", 0.8352, 0.5032, 0.014], ["C", 0.0038, 0.8357, 0.0143], ["C", 0.0023, 0.3364, 0.0142], ["Si", 0.1669, 0.6667, 0.0576], ["Si", 0.3348, 0.0017, 0.0569], ["Si", 0.1666, 0.1667, 0.0567], ["Si", 0.3335, 0.4996, 0.0567], ["Si", 0.4991, 0.8332, 0.0568], ["Si", 0.5002, 0.3335, 0.0569], ["Si", 0.667, 0.6666, 0.0568], ["Si", 0.8337, 0.9994, 0.0574], ["Si", 0.6668, 0.1668, 0.0575], ["Si", 0.8337, 0.5008, 0.0571], ["Si", 0.0004, 0.8338, 0.0571], ["Si", 0.0008, 0.3342, 0.0572], ["C", 0.1667, 0.5, 0.0713], ["C", 0.3333, 0.8333, 0.0713], ["C", 0.1667, 1.0, 0.0713], ["C", 0.3333, 0.3333, 0.0713], ["C", 0.5, 0.6667, 0.0713], ["C", 0.5, 0.1667, 0.0713], ["C", 0.6667, 0.5, 0.0713], ["C", 0.8333, 0.8333, 0.0713], ["C", 0.6667, 1.0, 0.0713], ["C", 0.8333, 0.3333, 0.0713], ["C", 0.0, 0.6667, 0.0713], ["C", 0.0, 0.1667, 0.0713], ["Si", 0.1667, 0.5, 0.1144], ["Si", 0.3333, 0.8333, 0.1144], ["Si", 0.1667, 1.0, 0.1144], ["Si", 0.3333, 0.3333, 0.1144], ["Si", 0.5, 0.6667, 0.1144], ["Si", 0.5, 0.1667, 0.1144], ["Si", 0.6667, 0.5, 0.1144], ["Si", 0.8333, 0.8333, 0.1144], ["Si", 0.6667, 1.0, 0.1144], ["Si", 0.8333, 0.3333, 0.1144], ["Si", 0.0, 0.6667, 0.1144], ["Si", 0.0, 0.1667, 0.1144], ["C", 0.1667, 0.6667, 0.1287], ["C", 0.3333, 0.0, 0.1287], ["C", 0.1667, 0.1667, 0.1287], ["C", 0.3333, 0.5, 0.1287], ["C", 0.5, 0.8333, 0.1287], ["C", 0.5, 0.3333, 0.1287], ["C", 0.6667, 0.6667, 0.1287], ["C", 0.8333, 0.0, 0.1287], ["C", 0.6667, 0.1667, 0.1287], ["C", 0.8333, 0.5, 0.1287], ["C", 0.0, 0.8333, 0.1287], ["C", 0.0, 0.3333, 0.1287], ["Si", 0.1667, 0.6667, 0.1715], ["Si", 0.3333, 0.0, 0.1715], ["Si", 0.1667, 0.1667, 0.1715], ["Si", 0.3333, 0.5, 0.1715], ["Si", 0.5, 0.8333, 0.1715], ["Si", 0.5, 0.3333, 0.1715], ["Si", 0.6667, 0.6667, 0.1715], ["Si", 0.8333, 0.0, 0.1715], ["Si", 0.6667, 0.1667, 0.1715], ["Si", 0.8333, 0.5, 0.1715], ["Si", 0.0, 0.8333, 0.1715], ["Si", 0.0, 0.3333, 0.1715], ["C", 1.0, 0.5, 0.1857], ["C", 0.1667, 0.8333, 0.1857], ["C", 0.0, 0.0, 0.1857], ["C", 0.1667, 0.3333, 0.1857], ["C", 0.3333, 0.6667, 0.1857], ["C", 0.3333, 0.1667, 0.1857], ["C", 0.5, 0.5, 0.1857], ["C", 0.6667, 0.8333, 0.1857], ["C", 0.5, 1.0, 0.1857], ["C", 0.6667, 0.3333, 0.1857], ["C", 0.8333, 0.6667, 0.1857], ["C", 0.8333, 0.1667, 0.1857], ["Si", 1.0, 0.5, 0.2287], ["Si", 0.1667, 0.8333, 0.2287], ["Si", 0.0, 0.0, 0.2287], ["Si", 0.1667, 0.3333, 0.2287], ["Si", 0.3333, 0.6667, 0.2287], ["Si", 0.3333, 0.1667, 0.2287], ["Si", 0.5, 0.5, 0.2287], ["Si", 0.6667, 0.8333, 0.2287], ["Si", 0.5, 1.0, 0.2287], ["Si", 0.6667, 0.3333, 0.2287], ["Si", 0.8333, 0.6667, 0.2287], ["Si", 0.8333, 0.1667, 0.2287], ["C", 0.1667, 0.6667, 0.243], ["C", 0.3333, 0.0, 0.243], ["C", 0.1667, 0.1667, 0.243], ["C", 0.3333, 0.5, 0.243], ["C", 0.5, 0.8333, 0.243], ["C", 0.5, 0.3333, 0.243], ["C", 0.6667, 0.6667, 0.243], ["C", 0.8333, 0.0, 0.243], ["C", 0.6667, 0.1667, 0.243], ["C", 0.8333, 0.5, 0.243], ["C", 0.0, 0.8333, 0.243], ["C", 0.0, 0.3333, 0.243], ["H", 0.1667, 0.6667, 0.2673], ["H", 0.3333, 0.0, 0.2673], ["H", 0.1667, 0.1667, 0.2673], ["H", 0.3333, 0.5, 0.2673], ["H", 0.5, 0.8333, 0.2673], ["H", 0.5, 0.3333, 0.2673], ["H", 0.6667, 0.6667, 0.2673], ["H", 0.8333, 0.0, 0.2673], ["H", 0.6667, 0.1667, 0.2673], ["H", 0.8333, 0.5, 0.2673], ["H", 0.0, 0.8333, 0.2673], ["H", 0.0, 0.3333, 0.2673], ["O", 0.4258, 0.9226, 0.8896], ["Zr", 0.1065, 0.4517, 0.6896], ["O", 0.6835, 0.8375, 0.795], ["O", 0.1661, 0.3501, 0.9024], ["O", 0.4994, 0.5069, 0.6572], ["O", 0.0697, 0.9935, 0.8003], ["O", 0.91, 0.3381, 0.9125], ["Zr", 0.9782, 0.6927, 0.6913], ["O", 0.5175, 0.0033, 0.6633], ["O", 0.1664, 0.9778, 0.9119], ["O", 0.4135, 0.8357, 0.7323], ["O", 0.5288, 0.564, 0.7693], ["O", 0.3014, 0.04, 0.7224], ["O", 0.0676, 0.2669, 0.8268], ["Zr", 0.6203, 0.5372, 0.6928], ["O", 0.9761, 0.0689, 0.9058], ["O", 0.4044, 0.4601, 0.8374], ["Zr", 0.1678, 0.1799, 0.9296], ["Zr", 0.0154, 0.9274, 0.8696], ["O", 0.1572, 0.3453, 0.6594], ["O", 0.1569, 0.3318, 0.961], ["O", 0.1858, 0.8392, 0.9648], ["Y", 0.9559, 0.2276, 0.8729], ["O", 0.009, 0.0123, 0.6598], ["O", 0.5478, 0.0383, 0.7921], ["Y", 0.0514, 0.7675, 0.8047], ["O", 0.3065, 0.6281, 0.9025], ["O", 0.8886, 0.7912, 0.9054], ["O", 0.3579, 0.1449, 0.7769], ["O", 0.5115, 0.4969, 0.9616], ["O", 0.1996, 0.8928, 0.8574], ["O", 0.3351, 0.1901, 0.9614], ["O", 0.6689, 0.3325, 0.6618], ["O", 0.4643, 0.185, 0.8437], ["Zr", 0.7253, 0.1972, 0.9336], ["Y", 0.8915, 0.0602, 0.7997], ["O", 0.1886, 0.1257, 0.862], ["O", 0.1374, 0.1589, 0.7145], ["Zr", 0.7335, 0.7626, 0.758], ["O", 0.2616, 0.5483, 0.7813], ["Y", 0.2816, 0.2256, 0.8187], ["O", 0.898, 0.9817, 0.7519], ["O", 0.4532, 0.7555, 0.8495], ["O", 0.6279, 0.4933, 0.8958], ["Zr", 0.0394, 0.432, 0.811], ["Zr", 0.5179, 0.8254, 0.6909], ["O", 0.2197, 0.8522, 0.7687], ["Zr", 0.0354, 0.7691, 0.9335], ["Zr", 0.3638, 0.089, 0.8823], ["O", 0.6804, 0.0128, 0.7092], ["Zr", 0.5433, 0.3665, 0.9324], ["O", 0.1627, 0.6472, 0.829], ["O", 0.8374, 0.1591, 0.965], ["O", 0.8178, 0.6597, 0.6598], ["O", 0.9254, 0.4106, 0.8496], ["Zr", 0.3448, 0.4224, 0.7467], ["O", 0.0099, 0.5166, 0.9632], ["O", 0.628, 0.2248, 0.7342], ["Y", 0.4609, 0.6454, 0.808], ["O", 0.0945, 0.6218, 0.7141], ["O", 0.3112, 0.6477, 0.9624], ["O", 0.8315, 0.1645, 0.6593], ["O", 0.152, 0.8453, 0.6608], ["Zr", 0.7056, 0.204, 0.6925], ["O", 0.269, 0.5251, 0.7211], ["O", 0.6275, 0.7154, 0.7141], ["O", 0.3416, 0.6799, 0.6621], ["O", 0.1943, 0.2542, 0.7713], ["O", 0.6763, 0.3312, 0.9631], ["O", 0.3451, 0.1795, 0.6576], ["Y", 0.4203, 0.5093, 0.8844], ["O", 0.7084, 0.1206, 0.8541], ["O", 0.5251, 0.015, 0.962], ["O", 0.6595, 0.8332, 0.9632], ["O", 0.0829, 0.6525, 0.9044], ["O", 0.6102, 0.7616, 0.9012], ["Zr", 0.2208, 0.6747, 0.751], ["O", 0.8479, 0.9739, 0.853], ["Zr", 0.1496, 0.0498, 0.7542], ["Zr", 0.8071, 0.898, 0.9288], ["O", 0.9965, 0.995, 0.9613], ["O", 0.4678, 0.3899, 0.7182], ["O", 0.561, 0.2023, 0.9095], ["O", 0.8497, 0.6838, 0.7742], ["O", 0.7086, 0.4136, 0.8126], ["Zr", 0.2516, 0.7387, 0.8687], ["O", 0.3616, 0.278, 0.9058], ["O", 0.8554, 0.6855, 0.9619], ["O", 0.7083, 0.019, 0.9113], ["O", 0.0184, 0.8688, 0.7136], ["O", 0.0033, 0.5221, 0.6597], ["Zr", 0.6353, 0.9144, 0.868], ["O", 0.0139, 0.556, 0.7763], ["O", 0.7955, 0.5489, 0.716], ["O", 0.9229, 0.2958, 0.7088], ["Y", 0.9055, 0.0607, 0.6994], ["Zr", 0.1985, 0.0446, 0.6856], ["Zr", 0.1252, 0.4875, 0.9294], ["O", 0.8455, 0.2604, 0.7934], ["Y", 0.789, 0.5136, 0.8593], ["O", 0.6679, 0.8405, 0.6597], ["Zr", 0.4486, 0.0426, 0.7538], ["Y", 0.4686, 0.8218, 0.933], ["O", 0.9147, 0.731, 0.8459], ["Zr", 0.6474, 0.2014, 0.8199], ["Y", 0.7866, 0.4504, 0.7625]]}, "structure_after_r2scan": {"lattice_angstrom": [[9.228, 5.328, 0.0], [-9.228, 5.328, 0.0], [0.0, 0.0, 44.036]], "sites_fractional": [["Si", 0.9969, 0.5019, 0.6213], ["Si", 0.1613, 0.8336, 0.6231], ["Si", 0.9974, 0.0008, 0.6215], ["Si", 0.1635, 0.335, 0.6224], ["Si", 0.3332, 0.6689, 0.6232], ["Si", 0.3336, 0.1701, 0.6212], ["Si", 0.4962, 0.5037, 0.6207], ["Si", 0.6663, 0.8356, 0.6225], ["Si", 0.4993, 0.999, 0.6243], ["Si", 0.6617, 0.3324, 0.6237], ["Si", 0.8258, 0.6643, 0.6214], ["Si", 0.8344, 0.1708, 0.6235], ["C", 0.1656, 0.669, 0.609], ["C", 0.3319, 0.9995, 0.6093], ["C", 0.1651, 0.1681, 0.608], ["C", 0.3292, 0.5014, 0.6079], ["C", 0.4991, 0.8347, 0.6085], ["C", 0.4996, 0.3363, 0.6079], ["C", 0.6643, 0.6693, 0.6073], ["C", 0.8323, 0.0034, 0.6086], ["C", 0.6649, 0.1674, 0.6096], ["C", 0.8287, 0.4984, 0.6083], ["C", 0.9955, 0.8321, 0.6081], ["C", 0.9977, 0.3356, 0.6079], ["Si", 0.1669, 0.6673, 0.5656], ["Si", 0.3331, 0.9992, 0.5658], ["Si", 0.1663, 0.1671, 0.5652], ["Si", 0.3323, 0.5003, 0.5652], ["Si", 0.4998, 0.8336, 0.5656], ["Si", 0.5003, 0.3338, 0.5651], ["Si", 0.6664, 0.6675, 0.5649], ["Si", 0.833, 0.0008, 0.5654], ["Si", 0.6664, 0.1667, 0.5659], ["Si", 0.832, 0.499, 0.5652], ["Si", 0.9991, 0.8329, 0.5652], ["Si", 0.9993, 0.3334, 0.5652], ["C", 0.1667, 0.5, 0.551], ["C", 0.3333, 0.8333, 0.551], ["C", 0.1667, 1.0, 0.551], ["C", 0.3333, 0.3333, 0.551], ["C", 0.5, 0.6667, 0.551], ["C", 0.5, 0.1667, 0.551], ["C", 0.6667, 0.5, 0.551], ["C", 0.8333, 0.8333, 0.551], ["C", 0.6667, 1.0, 0.551], ["C", 0.8333, 0.3333, 0.551], ["C", 0.0, 0.6667, 0.551], ["C", 0.0, 0.1667, 0.551], ["Si", 0.1667, 0.5, 0.508], ["Si", 0.3333, 0.8333, 0.508], ["Si", 0.1667, 1.0, 0.508], ["Si", 0.3333, 0.3333, 0.508], ["Si", 0.5, 0.6667, 0.508], ["Si", 0.5, 0.1667, 0.508], ["Si", 0.6667, 0.5, 0.508], ["Si", 0.8333, 0.8333, 0.508], ["Si", 0.6667, 1.0, 0.508], ["Si", 0.8333, 0.3333, 0.508], ["Si", 0.0, 0.6667, 0.508], ["Si", 0.0, 0.1667, 0.508], ["C", 0.1667, 0.6667, 0.4936], ["C", 0.3333, 0.0, 0.4936], ["C", 0.1667, 0.1667, 0.4936], ["C", 0.3333, 0.5, 0.4936], ["C", 0.5, 0.8333, 0.4936], ["C", 0.5, 0.3333, 0.4936], ["C", 0.6667, 0.6667, 0.4936], ["C", 0.8333, 0.0, 0.4936], ["C", 0.6667, 0.1667, 0.4936], ["C", 0.8333, 0.5, 0.4936], ["C", 0.0, 0.8333, 0.4936], ["C", 0.0, 0.3333, 0.4936], ["Si", 0.1667, 0.6667, 0.4508], ["Si", 0.3333, 0.0, 0.4508], ["Si", 0.1667, 0.1667, 0.4508], ["Si", 0.3333, 0.5, 0.4508], ["Si", 0.5, 0.8333, 0.4508], ["Si", 0.5, 0.3333, 0.4508], ["Si", 0.6667, 0.6667, 0.4508], ["Si", 0.8333, 0.0, 0.4508], ["Si", 0.6667, 0.1667, 0.4508], ["Si", 0.8333, 0.5, 0.4508], ["Si", 0.0, 0.8333, 0.4508], ["Si", 0.0, 0.3333, 0.4508], ["C", 1.0, 0.5, 0.4366], ["C", 0.1667, 0.8333, 0.4366], ["C", 0.0, 0.0, 0.4366], ["C", 0.1667, 0.3333, 0.4366], ["C", 0.3333, 0.6667, 0.4366], ["C", 0.3333, 0.1667, 0.4366], ["C", 0.5, 0.5, 0.4366], ["C", 0.6667, 0.8333, 0.4366], ["C", 0.5, 1.0, 0.4366], ["C", 0.6667, 0.3333, 0.4366], ["C", 0.8333, 0.6667, 0.4366], ["C", 0.8333, 0.1667, 0.4366], ["Si", 1.0, 0.5, 0.3936], ["Si", 0.1667, 0.8333, 0.3936], ["Si", 0.0, 0.0, 0.3936], ["Si", 0.1667, 0.3333, 0.3936], ["Si", 0.3333, 0.6667, 0.3936], ["Si", 0.3333, 0.1667, 0.3936], ["Si", 0.5, 0.5, 0.3936], ["Si", 0.6667, 0.8333, 0.3936], ["Si", 0.5, 1.0, 0.3936], ["Si", 0.6667, 0.3333, 0.3936], ["Si", 0.8333, 0.6667, 0.3936], ["Si", 0.8333, 0.1667, 0.3936], ["C", 0.1667, 0.6667, 0.3793], ["C", 0.3333, 0.0, 0.3793], ["C", 0.1667, 0.1667, 0.3793], ["C", 0.3333, 0.5, 0.3793], ["C", 0.5, 0.8333, 0.3793], ["C", 0.5, 0.3333, 0.3793], ["C", 0.6667, 0.6667, 0.3793], ["C", 0.8333, 0.0, 0.3793], ["C", 0.6667, 0.1667, 0.3793], ["C", 0.8333, 0.5, 0.3793], ["C", 0.0, 0.8333, 0.3793], ["C", 0.0, 0.3333, 0.3793], ["H", 0.1667, 0.6667, 0.355], ["H", 0.3333, 0.0, 0.355], ["H", 0.1667, 0.1667, 0.355], ["H", 0.3333, 0.5, 0.355], ["H", 0.5, 0.8333, 0.355], ["H", 0.5, 0.3333, 0.355], ["H", 0.6667, 0.6667, 0.355], ["H", 0.8333, 0.0, 0.355], ["H", 0.6667, 0.1667, 0.355], ["H", 0.8333, 0.5, 0.355], ["H", 0.0, 0.8333, 0.355], ["H", 0.0, 0.3333, 0.355], ["Si", 0.0025, 0.5029, 0.9995], ["Si", 0.1722, 0.8341, 0.0019], ["Si", 0.0006, 0.9971, 0.0006], ["Si", 0.1664, 0.3292, 0.999], ["Si", 0.328, 0.6588, 0.0001], ["Si", 0.3343, 0.1661, 0.999], ["Si", 0.5031, 0.4965, 0.9982], ["Si", 0.6666, 0.8312, 0.0012], ["Si", 0.5055, 0.9987, 0.9986], ["Si", 0.6694, 0.3303, 0.9998], ["Si", 0.8371, 0.6697, 1.0], ["Si", 0.8363, 0.1646, 0.0014], ["C", 0.1672, 0.665, 0.0153], ["C", 0.3394, 0.0024, 0.0135], ["C", 0.1671, 0.1646, 0.0138], ["C", 0.3348, 0.4953, 0.0131], ["C", 0.4978, 0.829, 0.0136], ["C", 0.5023, 0.3311, 0.0135], ["C", 0.6678, 0.6645, 0.0137], ["C", 0.8344, 0.9972, 0.0149], ["C", 0.6689, 0.1651, 0.0144], ["C", 0.8343, 0.5002, 0.0131], ["C", 0.0031, 0.8332, 0.0149], ["C", 0.0031, 0.3352, 0.0136], ["Si", 0.1666, 0.6659, 0.0575], ["Si", 0.3351, 0.001, 0.0568], ["Si", 0.1668, 0.1664, 0.0569], ["Si", 0.3336, 0.4988, 0.0566], ["Si", 0.4991, 0.8325, 0.0569], ["Si", 0.5002, 0.3328, 0.0567], ["Si", 0.6666, 0.6658, 0.0569], ["Si", 0.8335, 0.9993, 0.0575], ["Si", 0.6664, 0.1662, 0.0571], ["Si", 0.8335, 0.5001, 0.0568], ["Si", 0.0002, 0.8333, 0.0574], ["Si", 0.001, 0.3343, 0.0569], ["C", 0.1667, 0.5, 0.0713], ["C", 0.3333, 0.8333, 0.0713], ["C", 0.1667, 1.0, 0.0713], ["C", 0.3333, 0.3333, 0.0713], ["C", 0.5, 0.6667, 0.0713], ["C", 0.5, 0.1667, 0.0713], ["C", 0.6667, 0.5, 0.0713], ["C", 0.8333, 0.8333, 0.0713], ["C", 0.6667, 1.0, 0.0713], ["C", 0.8333, 0.3333, 0.0713], ["C", 0.0, 0.6667, 0.0713], ["C", 0.0, 0.1667, 0.0713], ["Si", 0.1667, 0.5, 0.1144], ["Si", 0.3333, 0.8333, 0.1144], ["Si", 0.1667, 1.0, 0.1144], ["Si", 0.3333, 0.3333, 0.1144], ["Si", 0.5, 0.6667, 0.1144], ["Si", 0.5, 0.1667, 0.1144], ["Si", 0.6667, 0.5, 0.1144], ["Si", 0.8333, 0.8333, 0.1144], ["Si", 0.6667, 1.0, 0.1144], ["Si", 0.8333, 0.3333, 0.1144], ["Si", 0.0, 0.6667, 0.1144], ["Si", 0.0, 0.1667, 0.1144], ["C", 0.1667, 0.6667, 0.1287], ["C", 0.3333, 0.0, 0.1287], ["C", 0.1667, 0.1667, 0.1287], ["C", 0.3333, 0.5, 0.1287], ["C", 0.5, 0.8333, 0.1287], ["C", 0.5, 0.3333, 0.1287], ["C", 0.6667, 0.6667, 0.1287], ["C", 0.8333, 0.0, 0.1287], ["C", 0.6667, 0.1667, 0.1287], ["C", 0.8333, 0.5, 0.1287], ["C", 0.0, 0.8333, 0.1287], ["C", 0.0, 0.3333, 0.1287], ["Si", 0.1667, 0.6667, 0.1715], ["Si", 0.3333, 0.0, 0.1715], ["Si", 0.1667, 0.1667, 0.1715], ["Si", 0.3333, 0.5, 0.1715], ["Si", 0.5, 0.8333, 0.1715], ["Si", 0.5, 0.3333, 0.1715], ["Si", 0.6667, 0.6667, 0.1715], ["Si", 0.8333, 0.0, 0.1715], ["Si", 0.6667, 0.1667, 0.1715], ["Si", 0.8333, 0.5, 0.1715], ["Si", 0.0, 0.8333, 0.1715], ["Si", 0.0, 0.3333, 0.1715], ["C", 1.0, 0.5, 0.1857], ["C", 0.1667, 0.8333, 0.1857], ["C", 0.0, 0.0, 0.1857], ["C", 0.1667, 0.3333, 0.1857], ["C", 0.3333, 0.6667, 0.1857], ["C", 0.3333, 0.1667, 0.1857], ["C", 0.5, 0.5, 0.1857], ["C", 0.6667, 0.8333, 0.1857], ["C", 0.5, 1.0, 0.1857], ["C", 0.6667, 0.3333, 0.1857], ["C", 0.8333, 0.6667, 0.1857], ["C", 0.8333, 0.1667, 0.1857], ["Si", 1.0, 0.5, 0.2287], ["Si", 0.1667, 0.8333, 0.2287], ["Si", 0.0, 0.0, 0.2287], ["Si", 0.1667, 0.3333, 0.2287], ["Si", 0.3333, 0.6667, 0.2287], ["Si", 0.3333, 0.1667, 0.2287], ["Si", 0.5, 0.5, 0.2287], ["Si", 0.6667, 0.8333, 0.2287], ["Si", 0.5, 1.0, 0.2287], ["Si", 0.6667, 0.3333, 0.2287], ["Si", 0.8333, 0.6667, 0.2287], ["Si", 0.8333, 0.1667, 0.2287], ["C", 0.1667, 0.6667, 0.243], ["C", 0.3333, 0.0, 0.243], ["C", 0.1667, 0.1667, 0.243], ["C", 0.3333, 0.5, 0.243], ["C", 0.5, 0.8333, 0.243], ["C", 0.5, 0.3333, 0.243], ["C", 0.6667, 0.6667, 0.243], ["C", 0.8333, 0.0, 0.243], ["C", 0.6667, 0.1667, 0.243], ["C", 0.8333, 0.5, 0.243], ["C", 0.0, 0.8333, 0.243], ["C", 0.0, 0.3333, 0.243], ["H", 0.1667, 0.6667, 0.2673], ["H", 0.3333, 0.0, 0.2673], ["H", 0.1667, 0.1667, 0.2673], ["H", 0.3333, 0.5, 0.2673], ["H", 0.5, 0.8333, 0.2673], ["H", 0.5, 0.3333, 0.2673], ["H", 0.6667, 0.6667, 0.2673], ["H", 0.8333, 0.0, 0.2673], ["H", 0.6667, 0.1667, 0.2673], ["H", 0.8333, 0.5, 0.2673], ["H", 0.0, 0.8333, 0.2673], ["H", 0.0, 0.3333, 0.2673], ["O", 0.4236, 0.8809, 0.8891], ["Zr", 0.0404, 0.3887, 0.689], ["O", 0.6494, 0.7712, 0.7962], ["O", 0.1406, 0.2983, 0.9016], ["O", 0.4962, 0.5127, 0.6573], ["O", 0.0344, 0.937, 0.7989], ["O", 0.9064, 0.3191, 0.9119], ["Zr", 0.9606, 0.6662, 0.6899], ["O", 0.5116, 0.9991, 0.6619], ["O", 0.1615, 0.932, 0.9113], ["O", 0.3835, 0.7859, 0.7299], ["O", 0.4862, 0.5155, 0.7659], ["O", 0.2539, 0.99, 0.7224], ["O", 0.039, 0.2062, 0.8285], ["Zr", 0.5917, 0.4643, 0.6892], ["O", 0.9628, 0.0093, 0.9054], ["O", 0.3841, 0.3997, 0.8331], ["Zr", 0.1513, 0.136, 0.9292], ["Zr", 0.0094, 0.8659, 0.8695], ["O", 0.1494, 0.3365, 0.6591], ["O", 0.1567, 0.3176, 0.9609], ["O", 0.179, 0.8345, 0.9653], ["Y", 0.9263, 0.1798, 0.8747], ["O", 0.9993, 0.9987, 0.6588], ["O", 0.5226, 0.9954, 0.7889], ["Y", 0.0127, 0.7147, 0.8015], ["O", 0.3106, 0.58, 0.9049], ["O", 0.8919, 0.7312, 0.906], ["O", 0.3124, 0.0862, 0.7767], ["O", 0.5121, 0.485, 0.961], ["O", 0.1903, 0.8303, 0.8554], ["O", 0.3301, 0.1766, 0.9615], ["O", 0.6493, 0.3266, 0.6621], ["O", 0.4932, 0.1552, 0.8472], ["Zr", 0.7165, 0.1716, 0.9324], ["Y", 0.8512, 0.996, 0.8019], ["O", 0.1878, 0.0657, 0.8597], ["O", 0.0946, 0.1226, 0.7143], ["Zr", 0.694, 0.6962, 0.7581], ["O", 0.2289, 0.4883, 0.7778], ["Y", 0.2455, 0.1701, 0.8162], ["O", 0.8608, 0.9204, 0.7525], ["O", 0.4569, 0.6914, 0.8534], ["O", 0.5938, 0.453, 0.8929], ["Zr", 0.0178, 0.3716, 0.8101], ["Zr", 0.5001, 0.7782, 0.692], ["O", 0.2032, 0.7951, 0.7704], ["Zr", 0.038, 0.7178, 0.9346], ["Zr", 0.36, 0.0452, 0.8817], ["O", 0.6593, 0.9759, 0.7087], ["Zr", 0.523, 0.3368, 0.9322], ["O", 0.1777, 0.5515, 0.8347], ["O", 0.8388, 0.1605, 0.9649], ["O", 0.8101, 0.6471, 0.6588], ["O", 0.8688, 0.3389, 0.8449], ["Zr", 0.2985, 0.3693, 0.7442], ["O", 0.0106, 0.5202, 0.9617], ["O", 0.5759, 0.1738, 0.7314], ["Y", 0.4198, 0.5895, 0.8079], ["O", 0.0549, 0.5772, 0.7147], ["O", 0.3089, 0.6406, 0.963], ["O", 0.8438, 0.1849, 0.6614], ["O", 0.1414, 0.8345, 0.6609], ["Zr", 0.6681, 0.1569, 0.6925], ["O", 0.2149, 0.464, 0.7185], ["O", 0.6185, 0.689, 0.7122], ["O", 0.3438, 0.6778, 0.6604], ["O", 0.1563, 0.2044, 0.7708], ["O", 0.6703, 0.3202, 0.9618], ["O", 0.3362, 0.1722, 0.6583], ["Y", 0.3827, 0.4427, 0.8802], ["O", 0.7157, 0.0407, 0.8409], ["O", 0.5263, 0.9973, 0.9614], ["O", 0.6661, 0.8286, 0.9637], ["O", 0.0996, 0.6182, 0.9047], ["O", 0.6316, 0.7506, 0.9065], ["Zr", 0.1914, 0.6203, 0.7492], ["O", 0.8396, 0.8967, 0.8533], ["Zr", 0.1018, 0.0029, 0.7527], ["Zr", 0.8146, 0.8368, 0.9322], ["O", 0.9968, 0.992, 0.9628], ["O", 0.427, 0.3436, 0.7149], ["O", 0.5448, 0.1722, 0.911], ["O", 0.8225, 0.6276, 0.7719], ["O", 0.6831, 0.3558, 0.8039], ["Zr", 0.2548, 0.6907, 0.8694], ["O", 0.3408, 0.2321, 0.9048], ["O", 0.8526, 0.6905, 0.9623], ["O", 0.715, 0.0243, 0.9033], ["O", 0.9838, 0.8401, 0.7109], ["O", 0.9935, 0.5089, 0.6591], ["Zr", 0.6422, 0.864, 0.8678], ["O", 0.9975, 0.5117, 0.7787], ["O", 0.7725, 0.5214, 0.7144], ["O", 0.861, 0.2899, 0.7153], ["Y", 0.8498, 0.9511, 0.699], ["Zr", 0.1819, 0.0338, 0.6848], ["Zr", 0.1205, 0.4512, 0.9294], ["O", 0.8341, 0.2082, 0.7883], ["Y", 0.7302, 0.4445, 0.852], ["O", 0.671, 0.84, 0.6597], ["Zr", 0.4039, 0.9888, 0.7535], ["Y", 0.4743, 0.796, 0.9334], ["O", 0.8981, 0.6632, 0.8452], ["Zr", 0.6451, 0.1556, 0.8158], ["Y", 0.7812, 0.3918, 0.7557]]}, "definitions": "The barrier for holes is the channel's valence edge less the insulator's, and that for electrons is the insulator's conduction edge less the channel's. By our own rule, the glass's valence edge passes over one filled level for every 20 anions, which in oxides usually puts it 0.2 to 0.7 eV under the highest, and with nitrogen can put it further. Its conduction edge passes over up to as many empty levels that are spread over fewer than ten atoms.", "notes_on_the_results": {"known_limit": "Against 12 measured cases on GaN and SiC, ten of this method's conduction edges were within about 0.8 eV, as often high as low. MgO's was about 3 eV too low, and that of an oxide of Al and Ti 1.5 eV too high. So a change in the barrier for electrons between insulators was no better than predicting none. "}, "run_times": ["r²SCAN and HSE06 on the channel's crystal (8 atoms): 8 s on 16 vCPUs (Intel Xeon).", "melt, quench and vibrations of the glass with PET-MAD, 6 runs (97 atoms): 1,928 to 1,986 s each on 4 vCPUs (AMD EPYC).", "r²SCAN relaxation of the glass in the DFT code, 6 runs (97 atoms): 87 to 364 s each on 16 vCPUs (AMD EPYC, Intel Xeon).", "levels of the glass in the DFT code, once with HSE06 and twice with dielectric-dependent PBE0, 6 runs (97 atoms): 186 to 723 s each on 16 vCPUs (AMD EPYC, Intel Xeon).", "melt and quench of the insulator on the channel with PET-MAD, 10 runs (274 atoms): 1,029 to 2,319 s each on 16 vCPUs (AMD EPYC, Intel Xeon).", "r²SCAN relaxation of the stack in the DFT code, 10 runs (370 atoms): 165 to 379 s each on 16 vCPUs (AMD EPYC, Intel Xeon)."]}